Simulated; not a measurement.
{"formula": "Sc5Pd4In", "space_group": "P4/mmm", "property": "optical response and colour of a metal", "method": {"name": "r²SCAN", "program": "dft", "known_error": "In our tests on 21 metals, its reflectance near 633 nm missed the measured one by 4 percentage points in the median, but by 19 to 28 in copper, TiN and AuAl₂, and in an earlier test by 38 in VN."}, "notes": ["The spectrum is that of independent particles, without local fields or spin–orbit coupling. The free electrons' damping isn't calculated, but taken as 0.1 eV. The transitions between bands are smeared by 0.1 eV, and their lifetimes, which would smooth peaks and dips, are left out.", "A reflectance is a flat surface's at normal incidence, and the colour is that of its mirror reflection in daylight. They and ε are means over polarisations. The film is free-standing and has that mean ε, and the sunlight is AM1.5G. The sphere is far smaller than the wavelength, and a value for a range is a mean over photon energy. The dip is the lowest clear local minimum from 390 to 750 nm, and its place is only rough.", "The lowest plasmon is taken as the first energy at which ε₁ rises through zero with an ε₂ under 2, or under 5 if that zero is sharp. The strongest peak of energy loss can lie far higher. Over 8 eV ε₁ often grazes zero, so the plasmon can be many eV wide, and another zero could have counted. Its energy hasn't been tested against measurement."], "values": {"unscreened_plasma_energy_of_free_electrons_eV": 5.35, "least_unscreened_plasma_energy_over_polarisations_eV": 4.68, "polarisation_of_plasmon_and_onset": "across c", "lowest_plasmon_eV": 11.17, "interband_onset_eV": null, "reflectance_percent": {"450 nm": 27, "550 nm": 43, "633 nm": 52, "650 nm": 53}, "permittivity_at_633_nm": {"ε1": -4.0, "ε2": 9.5}, "dip_in_reflectance": {"wavelength_nm": 440, "reflectance_percent": 27}, "interband_ε2": {"0.5 eV": 33, "0.75 eV": 20, "1 eV": 19, "1.25 eV": 15, "1.5 eV": 11, "2 eV": 8.8, "3 eV": 6.5, "5 eV": 14}, "plasmonic_quality_−ε1/ε2_at_633_nm": 0.43, "colour_CIELAB": {"L*": 72, "a*": 2, "b*": 19, "C*": 20}, "sunlight_absorbed_by_an_opaque_piece_percent": 42, "daylight_through_a_10_nm_film_percent": 48, "width_of_hyperbolic_range_eV": 0.0, "absorption_of_a_small_sphere_in_water_um2_per_um3": {"400 to 700 nm": 26, "700 to 1350 nm": 8.0}, "mean_interband_ε2_from_800_to_2500_nm": 18}, "structure": {"cell": {"a": 3.308, "c": 17.168}, "sites": [["Sc", "1a", 0, 0, 0], ["Sc", "2g", 0, 0, 0.1913], ["Sc", "2g", 0, 0, 0.3811], ["Pd", "2h", 0.5, 0.5, 0.0955], ["Pd", "2h", 0.5, 0.5, 0.288], ["In", "1d", 0.5, 0.5, 0.5]], "relaxed_in": "r²SCAN", "starting_structure": "a calculated one from the Alexandria database"}, "ground_state": {"method": "r²SCAN", "program": "dft", "energy_above_hull_meV_per_atom": 13, "magnetic_order": "none"}, "notes_on_the_results": {"notes": ["The free electrons' plasma energy is 5.35 eV (5.7 across c and 4.7 along c). The plasmon is given for light polarised across c, where the crystal conducts best. That polarisation's ε₁ first rises through zero at 2.52 eV, but with an ε₂ of 6.4 that is too damped to count as a plasmon. The lowest zero that is sharp, or has little loss, is the plasmon at 11.17 eV.", "Up to 8 eV, the mean ε₂ of the transitions between bands has a local peak of 18 at 4.6 eV. For light polarised across c, the ε₂ of the transitions between bands is already over 1 at 0.3 eV, the lowest energy that is looked at, so no onset is given. A clear window, in which it stays under 1 just above the plasmon, is looked for only where the plasmon lies under 5 eV.", "Between 0.5 and 5 eV, a small sphere of it in water absorbs with its most prominent peak at 2.45 eV, where its cross-section for each volume is 33 μm² per μm³ and ε is −0.58 + 5.9i. The sphere's plasmon needs ε₁ near −3.5 and a small ε₂.", "From 4.68 eV to 4.78 eV, ε₁ is negative for one polarisation and positive for another. But to count as hyperbolic it has to be larger in size than ε₂ in both, and no such range is 0.05 eV wide. Within that stretch it comes nearest at 4.72 eV, where ε is −1.7 + 18i across c and 1.5 + 17i along c."]}, "run_times": {"this_property": ["r²SCAN single point with independent-particle optics (10 atoms, 324 k-points, 162-point k-mesh for the optics, 174 bands, k·p interpolation between the k-points): 1.8 min on 4 vCPUs (AMD EPYC)."]}}